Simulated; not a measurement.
{"formula": "YScIn2", "space_group": "P4/mmm", "property": "magnetic ground state among collinear orders", "method": {"name": "r²SCAN", "program": "dft", "known_error": "On metals with no moment on V to Ni or in an f shell in our tests, it told rightly whether a magnet has a net moment or is an antiferromagnet in 4 of 7, gave moments to 7 of 18 that have no magnetic order, and made weak magnets' moments several times too large. Its competing phases and elements may have used any of our builds. Put on one zero, their energies agreed within 0.13 meV per atom in nine of ten, but about one magnetic run in fifty ended in another state."}, "notes": ["The moments are spins alone, and a site's is that within a sphere whose radius is about 0.4 of its atom's shortest bond.", "r²SCAN can give a metal moments that are too large, or that the real one lacks, and can choose the wrong order."], "caution": "Some of these results are doubtful; see the notes after them.", "values": {"magnetic_order": "antiferromagnetic", "kind_of_order_is_decided_in_this_method": true, "net_moment_μB_per_formula_unit": 0.0, "site_moments_μB": {"Y": [0.22, -0.22], "Sc": [0.44, -0.44]}, "list_of_orders": [{"order": "the ground state's order (spins opposed in all of the Y–Y pairs at 4.43 Å, all of the Sc–Sc pairs at 4.43 Å and none at 4.69 Å)", "energy_meV_per_magnetic_atom": -5.1}, {"order": "parallel spins", "energy_meV_per_magnetic_atom": 0}, {"order": "spins opposed in none of the Sc–Sc pairs at 4.43 Å and all at 4.69 Å (no moment on Y)", "energy_meV_per_magnetic_atom": 9.5}]}, "structure": {"cell": {"a": 4.695, "c": 4.425}, "sites": [["Y", "1a", 0, 0, 0], ["Sc", "1c", 0.5, 0.5, 0], ["In", "2e", 0, 0.5, 0.5]], "relaxed_in": "r²SCAN", "starting_structure": "a calculated one from the Alexandria database"}, "ground_state": {"method": "r²SCAN", "program": "dft", "energy_above_hull_meV_per_atom": 20}, "notes_on_the_results": {"notes": ["By their coarse meshes of k-points, the list's energies can be several meV off.", "Spins are parallel out to 3.32 Å, and opposed in all of the Sc–Sc pairs at 4.43 Å and in all of the Y–Y pairs at 4.43 Å. The spins form alternating (001) layers, 4.4 Å apart.", "This is the lowest state found from nine collinear starts. The list's distances and energies, per Y or Sc atom, are from rougher runs with fewer k-points, on the structure relaxed from parallel spins. With the full k-points, and relaxed only where that promised a gain, this state lies 5.7 meV per Y or Sc atom below parallel spins. Relaxing this order promised next to no gain, so its structure is the one to which the parallel start relaxed. The list leaves out further states, from +13.4 up."]}}